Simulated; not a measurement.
{"formula": "Pt2GaBi", "space_group": "P2_1/m", "property": "band gap", "method": {"name": "HSE06, without phonons or spin–orbit coupling, but for the values that name the coupling", "program": "dft", "known_error": "In our tests HSE06 closed several narrow gaps, of up to 0.3 eV, and an optical one of 0.75 eV. A zero can also be false where the real crystal has a lower symmetry."}, "values": {"band_gap_eV": 0.0, "band_gap_with_spin_orbit_eV": 0.0}, "structure": {"cell": {"a": 4.124, "b": 5.561, "c": 6.836, "beta": 96.61}, "sites": [["Pt", "4f", 0.2061, 0.0039, 0.2028], ["Ga", "2e", 0.6799, 0.25, 0.0916], ["Bi", "2e", 0.2599, 0.25, 0.587]], "relaxed_in": "r²SCAN", "starting_structure": "a calculated one from the Alexandria database"}, "ground_state": {"method": "r²SCAN", "program": "dft", "energy_above_hull_meV_per_atom": 30, "band_gap_eV": 0.0, "band_gap_with_spin_orbit_eV": 0.0, "magnetic_order": "none"}, "notes_on_the_results": {"notes": ["When HSE06 is made self-consistent with spin–orbit coupling, there is still no gap."]}, "run_times": {"this_property": ["HSE06 single point with band energies (8 atoms, 96 k-points, bands at 9 k-points): 27 s on 16 vCPUs (AMD EPYC).", "r²SCAN+SOC single point with band energies (8 atoms, 180 k-points, with a search for the band edges over many further k-points): 47 s on 16 vCPUs (AMD EPYC).", "HSE06+SOC single point with band energies (8 atoms, 96 k-points, bands at 4 k-points): 2.3 min on 32 vCPUs (AMD EPYC).", "Together these used 92 vCPU-minutes."]}}